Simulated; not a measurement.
{"fragment": "CH3C(C)N", "formula": "C3H3N", "face": "Al₃Ta(110)", "about": "Part of a network of reactions for the thermal atomic layer deposition of Al3Ta on itself. The slab was cut from the crystal at rev-vdW-DF2's lattice (a = 3.846, c = 8.550 Å), and is 8.1 Å thick, with its lowest 57% of atoms held and Al outermost. In rev-vdW-DF2 it had the lowest surface energy of 23 endings of 9 low-index faces that aren't polar, each in its smallest cell, at chemical potentials midway between those of the film's equilibria with its two neighbouring solids. In rev-vdW-DF2's tests of this slab with Cl, CO and an adatom, a finer k-mesh than the energies' moved an energy of adsorption by up to 0.01 eV (0.7%), a wider cell (where the site was the same) by 0.01 eV (0.6%), and more held layers by 0.04 eV (2.3%), where the percentages are of those energies' mean size.", "method": "Plane-wave PAW DFT. rev-vdW-DF2 made the structures and vibrations, from starts that learned potentials proposed, and r²SCAN+rVV10, optB88-vdW and RPBE are single points on those structures. optB88-vdW is close kin to rev-vdW-DF2, so their agreement shows little, and RPBE has no dispersion, so it binds large fragments too weakly. A star marks what is adsorbed. Each fragment is alone in its cell on a clean face, where a film that grows is crowded and rough. Energies are electronic, with no zero-point energy unless they say so. The slab is Al66Ta18, with its lowest 48 atoms held, in a cell of 1.40 nm² by 25 Å, with a dipole correction. Its k-mesh is 2×2 shifted for structures and 3×3 for energies, which are extrapolated from a Gaussian smearing of 0.2 eV. Each energy had a search for lower electronic states. rev-vdW-DF2's also tested for a magnet, and the other methods have spin only where it found one. Free molecules and solids were relaxed in rev-vdW-DF2 too, in cells and meshes of their own, and each method has one cutoff for them and the slab. Atoms count as bonded within 1.22 times the sum of their covalent radii plus 0.1 Å, and hollows of different stacking aren't told apart. Wavenumbers are with the slab held still, so by the reduced mass the stretch of a bond to one of its atoms is too low, by up to about half where that atom is much the lighter.", "search": "The learned potential PET-MAD relaxed 112 starts, which were made by docking it at random sites. It then tried 64 changes to the lowest. Another learned potential relaxed 144 more starts. DFT relaxed 2 of the proposed structures.", "known_errors": ["Against 9 binding energies of H, O and small molecules on Ru, Rh and Ir, derived from measurements, the mean absolute error was 0.33 eV (29% of the mean size) in rev-vdW-DF2, 0.49 (43%) in r²SCAN+rVV10, 0.33 (29%) in optB88-vdW and 0.29 (25%) in RPBE. In rev-vdW-DF2, all of them were too strong. RPBE's error is mostly that of NH₃ and two alkanes, which it binds too weakly or not at all. In rev-vdW-DF2, 7 differences between them of over 0.2 eV (0.61 on average) were 25% off, and 100% had the right sign. So rev-vdW-DF2 missed our pass mark (0.2 eV and 25%, with differences under 50% off and 85% right in sign). Trends between faces are barely tested. No measured case had a halogen, a precursor or a large ligand, or was on Mo or a compound.", "A random 75 early fragments were searched again, about three times as hard and from another seed. In rev-vdW-DF2 that found a state over 0.1 eV lower (3% of a mean formation energy) in 6 of them, by at most 0.8 eV. The larger ones among them had had about 50 to 65 starts on PET-MAD, where later ones have 112."], "first_starts_that_became_something_else_on_PET-MAD": {"cyclo[C(CH3)CN]*": 19}, "formation_energy_eV": {"reaction": "3 CH4(g) + NH3(g) → CH3C(C)N* + 6 H2(g)", "rev-vdW-DF2": 2.94, "r²SCAN+rVV10": 3.45, "optB88-vdW": 2.78, "RPBE": 4.22, "range": "1.44 eV, 43% of their mean size (0.67 eV without RPBE)", "signs": "agree"}, "in_rev-vdW-DF2": {"bonded": "C to 2 Al and 1 Ta; N to 2 Al and 1 Ta", "bonds_to_the_slab_Å": {"C1–Al(s)": [1.97, 1.97], "C1–Ta(s)": [2.38], "N7–Al(s)": [1.91, 1.91], "N7–Ta(s)": [2.4]}, "own_bonds_Å": {"C1–C2": 1.39, "C2–C3": 1.49, "C3–H4": 1.1, "C3–H5": 1.1, "C3–H6": 1.1, "C2–N7": 1.39}, "bader_charge_e": -2.88, "bader_charges_e": {"C1": -1.58, "C2": 0.43, "C3": 0.01, "H4": 0.02, "H5": 0.02, "H6": 0.02, "N7": -1.81}, "work_function_eV": {"clean": 4.01, "with_it": 3.78}, "d_band_centre_of_the_bonded_atoms_when_clean_eV": 0.47, "largest_move_of_a_slab_atom_Å": 0.14, "wavenumbers_cm-1": "50 119 173 280 299 384 448 518 557 613 929 977 992 1201 1336 1383 1415 1448 2920 2966 3040", "poses_and_their_eV_above_it_on_the_structures_mesh": [["C to 2 Al and 1 Ta; N to 2 Al and 1 Ta", 0.0], ["C to 2 Al and 1 Ta; C to 1 Ta; N to 2 Al and 1 Ta", 0.68]], "structure_Å": "C1 0.00 0.00 0.86; C2 0.01 -1.17 1.61; C3 0.03 -1.30 3.10; H4 0.91 -1.89 3.42; H5 -0.86 -1.85 3.44; H6 0.06 -0.31 3.58; N7 0.00 -2.32 0.82; Ta(s) 0.00 -1.10 -1.25; Al(s) -1.45 1.08 0.09; Al(s) 1.45 1.09 0.10; Al(s) 1.47 -3.25 0.04; Al(s) -1.47 -3.25 0.04"}, "run_times": ["a search for a fragment's poses with the learned potential PET-MAD (91 atoms): 654 s on 16 vCPUs (Intel Xeon).", "relaxations with a learned potential, and not DFT (91 atoms): 21 s on one shared H100.", "rev-vdW-DF2 relaxation of a slab, 3 runs (84 to 91 atoms): 35 to 393 s each on 16 vCPUs (AMD EPYC, Intel Xeon).", "rev-vdW-DF2 single point on a slab, with a search for lower electronic states, 3 runs (84 to 91 atoms): 18 to 253 s each on 16 vCPUs (AMD EPYC).", "r²SCAN+rVV10 single point on a slab, with a search for lower electronic states, 2 runs (84 to 91 atoms): 126 to 384 s each on 16 vCPUs (AMD EPYC, Intel Xeon).", "optB88-vdW single point on a slab, with a search for lower electronic states, 2 runs (84 to 91 atoms): 29 to 52 s each on 16 vCPUs (AMD EPYC).", "RPBE single point on a slab, with a search for lower electronic states, 2 runs (84 to 91 atoms): 28 to 70 s each on 16 vCPUs (AMD EPYC).", "rev-vdW-DF2 force constants of an adsorbate by finite differences in the DFT code, 2 runs (91 atoms): 262 to 342 s each on 16 vCPUs (AMD EPYC)."]}